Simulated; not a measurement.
{"fragment": "C", "formula": "C", "covered_by": "O*, 4 in the cell, or 3.9 a nm²", "face": "Ir(111)", "about": "Part of a network of reactions for the thermal atomic layer deposition of Ir on itself. The slab was cut from the crystal at rev-vdW-DF2's lattice (a = 3.859 Å), and is 11.1 Å thick, with its lowest 67% of atoms held. In rev-vdW-DF2's tests of this slab with Cl, CO and an adatom, a finer k-mesh than the energies' moved an energy of adsorption by up to 0.02 eV (1.0%), a wider cell (where the site was the same) by 0.05 eV (2.3%), and more held layers by 0.06 eV (2.9%), where the percentages are of those energies' mean size.", "method": "Plane-wave PAW DFT in our DFT code. rev-vdW-DF2 made the structures and vibrations, from starts that learned potentials proposed, and r²SCAN+rVV10, optB88-vdW and RPBE are single points on those structures. optB88-vdW is close kin to rev-vdW-DF2, so their agreement shows little. RPBE has no dispersion, so it binds large fragments too weakly, to the slab and to each other. A star marks what is adsorbed. Energies are electronic, with no zero-point energy unless they say so. PET-MAD ran with D3 dispersion. The slab is Ir96, with its lowest 64 atoms held, in a cell of 1.03 nm² by 25 Å, with a dipole correction. Its k-mesh is 2×2 shifted for structures and 3×3 shifted for energies, which are extrapolated from a Gaussian smearing of 0.2 eV. Each energy had a search for lower electronic states. rev-vdW-DF2's also tested for a magnet, and the other methods have spin only where it found one. In a bond or a structure the slab's atoms are marked (s) and the layer's (l), and z is from the slab's highest atom under the layer alone. Atoms count as bonded within 1.22 times the sum of their covalent radii plus 0.1 Å, and hollows of different stacking aren't told apart. Wavenumbers are with the slab held still, so by the reduced mass the stretch of a bond to one of its atoms is too low, by up to about half where that atom is much the lighter. The layer is held still too, so the stretch of a heavy atom's bond to one of its light atoms can be several times too low. The layer's copies are spectators, and whatever the equation names is added to them. Every structure has that same count, which stay whole on the slab but are arranged anew, and its energy is taken against the layer alone, as its own search arranged it, which needn't be the lowest way. What is added can squeeze the spectators into the rest of a small cell, which can cost more than on a wide face at this coverage. Only a metal atom that is added, bare or in a complex, may bond to spectators, and not if one of its ligands is their like. Any other bond to one counts as another species, and so as another step. Whether such a layer would form, or last at a process's temperature, isn't tested here.", "the_layer_alone_in_rev-vdW-DF2": {"copies_by_their_bonds": {"O to 3 Ir": 4}}, "known_errors": ["Against 9 binding energies of H, O and small molecules on Ru, Rh and Ir, derived from measurements, the mean absolute error was 0.33 eV (29% of the mean size) in rev-vdW-DF2, 0.49 (43%) in r²SCAN+rVV10, 0.33 (29%) in optB88-vdW and 0.29 (25%) in RPBE. In rev-vdW-DF2, all of them were too strong. RPBE's error is mostly that of NH₃ and two alkanes, which it binds too weakly or not at all. In rev-vdW-DF2, 7 differences between them of over 0.2 eV (0.61 on average) were 25% off, and 100% had the right sign. So rev-vdW-DF2 missed our pass mark (0.2 eV and 25%, with differences under 50% off and 85% right in sign). Trends between faces are barely tested. No measured case had a halogen, a precursor or a large ligand, or was on Mo or a compound.", "That check is of clean faces. Among spectators only two values were checked, water's binding among O on Ru and CO's barrier to burning among O on Rh (with 0.44 of a layer, against the measured 0.5), and the mean absolute error was 0.18 eV (20% of the mean size) in rev-vdW-DF2, 0.33 (37%) in r²SCAN+rVV10, 0.18 (21%) in optB88-vdW and 0.27 (30%) in RPBE. These are too few for a pass.", "A lower arrangement may exist. A fragment that is no step's reactant has seldom had such a start.", "Of 161 random states and tops on covered faces, a search twice as long from another seed found one lower by over 0.1 eV for 29 (18%), by 1.12 eV at most, and only a higher one for 25. It found one for 1 of the 2 that had none.", "In 14 random cases with no spin in the narrower cells, VASP's r²SCAN+rVV10 gave the saddles' heights over their two ends within 0.008 eV of this program's on average (1.0% of their mean size), and 0.04 eV at worst."], "search": "The learned potential PET-MAD relaxed 72 starts, and then 32 changes to the lowest. Some were set aside, as a spectator rose out of contact with the slab (2 starts). Another learned potential relaxed the lowest again. DFT relaxed 3 of the proposed structures.", "reaction": "CH4(g) → C* + 2 H2(g)", "its_energy_eV": {"covered": {"rev-vdW-DF2": 1.72, "r²SCAN+rVV10": 1.75, "optB88-vdW": 1.79, "RPBE": 2.1, "range": "0.38 eV, 21% of their mean size (0.07 eV without RPBE)", "signs": "agree"}, "clean": {"rev-vdW-DF2": 1.38, "r²SCAN+rVV10": 1.4, "optB88-vdW": 1.46, "RPBE": 1.74}}, "rise_from_the_clean_face_eV": {"rev-vdW-DF2": 0.34, "r²SCAN+rVV10": 0.34, "optB88-vdW": 0.34, "RPBE": 0.36, "range": "0.02 eV, 6% of their mean size (0.00 eV without RPBE)", "signs": "agree"}, "in_rev-vdW-DF2": {"bonded": "C to 3 Ir", "bonded_on_the_clean_face": "C to 3 Ir", "bonds_to_the_slab_Å": {"C1–Ir(s)": [1.92, 1.94, 1.96]}, "bader_charge_e": -0.45, "work_function_eV": {"the_layer_alone": 6.01, "with_it": 6.05}, "wavenumbers_cm-1": "507 523 605", "to_the_nearest_spectators_Å": ["C1–O(l) 4.12", "C1–O(l) 4.12", "C1–O(l) 4.17"], "structure_Å": "C1 0.00 0.00 1.02; Ir(s) -1.44 -0.83 -0.01; Ir(s) 1.40 -0.80 -0.02; Ir(s) 0.01 1.64 -0.01; O(l) -2.70 3.11 1.32; O(l) 1.37 -3.88 1.28; O(l) 4.09 0.77 1.29"}, "run_times": ["a search for a fragment's layers with the learned potential PET-MAD (114 atoms): 1,346 s on 16 vCPUs (AMD EPYC).", "anneals by molecular dynamics, and relaxations with a learned potential, and not DFT (100 atoms): 142 s on one shared H100.", "relaxations with a learned potential, and not DFT, 2 runs (100 to 101 atoms): 1 s each on one shared H100.", "rev-vdW-DF2 relaxation of a slab in our DFT code, 7 runs (100 to 101 atoms): 60 to 196 s each on 16 vCPUs (AMD EPYC, Intel Xeon).", "rev-vdW-DF2 single point on a slab in our DFT code, with a search for lower electronic states, 4 runs (100 to 101 atoms): 32 to 894 s each on 16 vCPUs (AMD EPYC, Intel Xeon).", "a search for a fragment's poses with the learned potential PET-MAD (97 atoms): 49 s on 16 vCPUs (AMD EPYC).", "a search for a fragment's poses among spectators with the learned potential PET-MAD (101 atoms): 133 s on 16 vCPUs (Intel Xeon).", "r²SCAN+rVV10 single point on a slab in our DFT code, with a search for lower electronic states, 2 runs (100 to 101 atoms): 442 to 508 s each on 16 vCPUs (Intel Xeon).", "optB88-vdW single point on a slab in our DFT code, with a search for lower electronic states, 2 runs (100 to 101 atoms): 84 to 103 s each on 16 vCPUs (AMD EPYC, Intel Xeon).", "RPBE single point on a slab in our DFT code, with a search for lower electronic states, 2 runs (100 to 101 atoms): 93 to 135 s each on 16 vCPUs (Intel Xeon).", "rev-vdW-DF2 force constants of an adsorbate by finite differences in our DFT code (101 atoms): 195 s on 16 vCPUs (Intel Xeon)."]}